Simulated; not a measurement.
{"formula": "TiPdPt14", "space_group": "P4/mmm", "property": "Bader charges", "method": {"name": "r²SCAN, with Bader's analysis of the density", "program": "our DFT code", "known_error": "In our tests on over 100 crystals, our DFT code's and VASP's mean charges of an element differed by 0.01 e in the median, and by about 0.3 e at most, in perchlorates, where our DFT code's match a calculation with all the electrons."}, "notes": ["Sites are numbered by element in the order of the structure's list, and are given only where an element's atoms differ by 0.05 e or more.", "A Bader charge is not an oxidation state: in a salt it's usually smaller, and in an alloy it also counts how the atoms share the space.", "Our own script averages the atoms' charges, and gives any maximum of the density on a bond between two like atoms of a non-metal or metalloid to those atoms.", "Electrons between the atoms, as in an electride, count as an atom's unless the density has a maximum there.", "The values leave out spin–orbit coupling."], "values": {"mean_charges_e": {"Ti": 1.71, "Pd": 0.18, "Pt": -0.14}, "charges_of_unlike_sites_e": {"Pt1": 0.01, "Pt2": -0.09, "Pt3": -0.04, "Pt4": -0.23, "Pt5": -0.16}, "mean_basin_volumes_Å3": {"Ti": 8.6, "Pd": 13.3, "Pt": 15.8}}, "structure": {"cell": {"a": 5.561, "c": 7.866}, "sites": [["Ti", "1a", 0, 0, 0], ["Pd", "1c", 0.5, 0.5, 0], ["Pt", "1b", 0, 0, 0.5], ["Pt", "1d", 0.5, 0.5, 0.5], ["Pt", "2e", 0, 0.5, 0.5], ["Pt", "2f", 0, 0.5, 0], ["Pt", "8r", 0.2472, 0.2472, 0.2444]], "relaxed_in": "r²SCAN", "starting_structure": "a calculated one from the Alexandria database"}, "ground_state": {"method": "r²SCAN", "program": "our DFT code", "energy_above_hull_meV_per_atom": 27, "magnetic_order": "none"}, "run_times": {"this_property": ["Our DFT code, r²SCAN single point with Bader charges (16 atoms, 864 k-points): 42 s on 16 vCPUs (Intel Xeon)."]}}